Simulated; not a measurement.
{"formula": "La2RuRh3Ge4", "space_group": "P-4m2", "property": "optical response and colour of a metal", "method": {"name": "r²SCAN", "program": "dft", "known_error": "In our tests on 21 metals, its reflectance near 633 nm missed the measured one by 4 percentage points in the median, but by 19 to 28 in copper, TiN and AuAl₂, and in an earlier test by 38 in VN."}, "notes": ["The spectrum is that of independent particles, without local fields or spin–orbit coupling. The free electrons' damping isn't calculated, but taken as 0.1 eV. The transitions between bands are smeared by 0.1 eV, and their lifetimes, which would smooth peaks and dips, are left out.", "A reflectance is a flat surface's at normal incidence, and the colour is that of its mirror reflection in daylight. They and ε are means over polarisations. The film is free-standing and has that mean ε, and the sunlight is AM1.5G. The sphere is far smaller than the wavelength, and a value for a range is a mean over photon energy.", "r²SCAN misplaces the f levels of La, so the transitions from or to them are unreliable.", "The lowest plasmon is taken as the first energy at which ε₁ rises through zero with an ε₂ under 2, or under 5 if that zero is sharp. The strongest peak of energy loss can lie far higher. Over 8 eV ε₁ often grazes zero, so the plasmon can be many eV wide, and another zero could have counted. Its energy hasn't been tested against measurement."], "structure": {"cell": {"a": 4.222, "c": 10.489}, "sites": [["La", "2g", 0, 0.5, 0.247], ["Ru", "1a", 0, 0, 0], ["Rh", "1b", 0.5, 0.5, 0], ["Rh", "1c", 0.5, 0.5, 0.5], ["Rh", "1d", 0, 0, 0.5], ["Ge", "2g", 0, 0.5, 0.622], ["Ge", "2g", 0, 0.5, 0.8827]], "relaxed_in": "r²SCAN", "starting_structure": "a guess, made by putting other elements into another crystal's structure, and relaxing or resizing it with learned potentials"}, "values": {"unscreened_plasma_energy_of_free_electrons_eV": 3.33, "least_unscreened_plasma_energy_over_polarisations_eV": 2.89, "polarisation_of_plasmon_and_onset": "along c", "lowest_plasmon_eV": 14.15, "interband_onset_eV": null, "reflectance_percent": {"450 nm": 44, "550 nm": 45, "633 nm": 45, "650 nm": 45}, "permittivity_at_633_nm": {"ε1": 4.3, "ε2": 15}, "interband_ε2": {"0.5 eV": 34, "0.75 eV": 26, "1 eV": 21, "1.25 eV": 18, "1.5 eV": 18, "2 eV": 15, "3 eV": 9.5, "5 eV": 9.6}, "colour_CIELAB": {"L*": 73, "a*": 0, "b*": 1, "C*": 1}, "sunlight_absorbed_by_an_opaque_piece_percent": 48, "daylight_through_a_10_nm_film_percent": 29, "width_of_hyperbolic_range_eV": 0.0, "absorption_of_a_small_sphere_in_water_um2_per_um3": {"400 to 700 nm": 17, "700 to 1350 nm": 7.0}, "mean_interband_ε2_from_800_to_2500_nm": 22}, "ground_state": {"method": "r²SCAN", "program": "dft", "energy_above_hull_meV_per_atom": 0, "magnetic_order": "none"}, "notes_on_the_results": {"notes": ["The free electrons' plasma energy is 3.33 eV (2.9 across c and 4.1 along c). The plasmon is given for light polarised along c, where the crystal conducts best. That polarisation's ε₁ first rises through zero at 1.93 eV, but with an ε₂ of 7.5 that is too damped to count as a plasmon. The lowest zero that is sharp, or has little loss, is the plasmon at 14.15 eV.", "For light polarised along c, the ε₂ of the transitions between bands is already over 1 at 0.3 eV, the lowest energy that is looked at, so no onset is given. A clear window, in which it stays under 1 just above the plasmon, is looked for only where the plasmon lies under 5 eV.", "At 633 nm, by axis, ε is 6.1 + 19i across c and 0.60 + 7.5i along c. Depending on the polarisation, it reflects 49% across c and 36% along c, a contrast of 13 points.", "The absorption of a small sphere of it in water has no strong, clear peak between 0.5 and 5 eV, but rises to 47 μm² per μm³ by 5 eV. The sphere's plasmon needs ε₁ near −3.5 and a small ε₂.", "From 0.56 eV to 1.92 eV, ε₁ is negative for one polarisation and positive for another, and that is the widest of several such stretches. But to count as hyperbolic it has to be larger in size than ε₂ in both, and no such range is 0.05 eV wide. Within that stretch it comes nearest at 0.76 eV, where ε is 11 + 29i across c and −53 + 28i along c."]}, "run_times": {"this_property": ["r²SCAN single point with independent-particle optics (10 atoms, 300 k-points, 75-point k-mesh for the optics, 173 bands, k·p interpolation between the k-points): 1.8 min on 4 vCPUs (AMD EPYC)."]}}